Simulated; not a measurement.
{"formula": "ScZrGa", "space_group": "P6_3/mmc", "property": "orbital make-up of the electronic states", "method": {"name": "r²SCAN, with Löwdin's projections of the states", "program": "our DFT code", "known_error": "In our tests on 61 crystals, our DFT code and VASP agreed within 0.05 eV on a centre and 1 point on a share nine times in ten, but another choice of orbitals often changes a share by 10 to 60% of itself, and typically moves a centre by 0.1 eV, or by 0.3 for an early metal's d and 0.7 for a metal's p."}, "notes": ["Our DFT code projects the states on free atoms' orbitals, made orthogonal by Löwdin's method, and our own script averages over energy, so counts and shares are approximate.", "A shell's centre is the mean energy of the middle 80% of its filled states, over all its element's atoms, and its marks are the means around their 10% and 90% points. Its count includes its share of the bonds, so a formally empty shell has one too.", "Energies are from the Fermi level, and states are counted down to −17 eV. A shell may have gaps between its marks, so its centre is a mean and needn't be a level. Weight in a distant band can pull a mark far out, and the centre too.", "Densities of states are of both spins, and are converged to about 5%, except beside narrow peaks and in dips. Those at the Fermi level are averaged over about 0.1 eV, so beside a steep edge they take in its tail.", "The rest of the states lies in shells that aren't named, such as most elements' outer s, or in no orbital, as between the atoms. Most metals' empty p shells aren't projected on, so their neighbours' counts and shares take in part of that weight.", "The d shell of Sc is wide enough to take in part of the neighbours' states, so its weight in the filled states and at the Fermi level can be too high.", "The remaining notes are on the crystal's structure and ground state.", "r²SCAN can give a metal moments that are too large, or that the real one lacks, and can choose the wrong order."], "caution": "The crystal's structure or ground state is in some doubt; see the notes after the results.", "values": {"filled_shells": {"Sc 3d": {"electrons_per_atom": 1.8, "centre_eV": -1.38, "lower_mark_eV": -4.5, "upper_mark_eV": -0.3}, "Zr 4d": {"electrons_per_atom": 3.1, "centre_eV": -1.37, "lower_mark_eV": -4.0, "upper_mark_eV": -0.3}, "Ga 4s": {"electrons_per_atom": 1.2, "centre_eV": -6.44, "lower_mark_eV": -7.3, "upper_mark_eV": -4.4}, "Ga 4p": {"electrons_per_atom": 2.7, "centre_eV": -1.9, "lower_mark_eV": -3.6, "upper_mark_eV": -0.6}}, "states_at_the_fermi_level_per_eV_per_atom": 0.45, "mean_states_per_eV_per_atom_in_ranges_from_the_fermi_level": {"−1.5 to 0 eV": 0.95, "−0.3 to 0 eV": 0.64, "0 to 0.3 eV": 0.38, "0 to 1.5 eV": 0.68}, "shares_at_the_fermi_level_percent": {"Zr 4d": 48, "Sc 3d": 35, "Ga 4p": 13, "the rest": 4}, "states_at_the_fermi_level_per_eV_per_atom_of_its_element": {"Sc 3d": 0.48, "Zr 4d": 0.65, "Ga 4s": 0.007, "Ga 4p": 0.18}}, "structure": {"cell": {"a": 4.812, "c": 6.05}, "sites": [["Sc", "2c", "1/3", "2/3", 0.25], ["Zr", "2a", 0, 0, 0], ["Ga", "2d", "1/3", "2/3", 0.75]], "relaxed_in": "r²SCAN", "starting_structure": "a calculated one from the Alexandria database"}, "ground_state": {"method": "r²SCAN", "program": "our DFT code", "energy_above_hull_meV_per_atom": 38, "magnetic_order": "antiferromagnetic"}, "notes_on_the_results": {"notes": ["Within 1.5 eV of the Fermi level the density of states, per eV and atom and averaged over about 0.1 eV, is highest (1.46) at −1.20 eV. It stays above half of that from −1.38 to −0.23 eV. Within 1.5 eV of the Fermi level it is lowest (0.24) at +0.95 eV.", "The remaining notes are on the crystal's structure and ground state.", "In its magnetic order, a distortion strains the crystal by up to 0.8%, which is averaged out in the structure that is given."]}, "run_times": {"this_property": ["Our DFT code, r²SCAN single point with density of states (12 atoms, 240 k-points, 1,232-point k-mesh for the density of states, spin-polarised): 43 s on 16 vCPUs (AMD EPYC)."]}}